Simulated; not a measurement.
{"formula": "TiVO4", "space_group": "C2/m", "property": "surface energy and band edges", "of": {"face": "(0 1 0)", "termination": "TiVO4, with TiVO4 at 1.87 Å beneath it as cut"}, "method": {"name": "r²SCAN+U (U = 1.4 eV on Ti and 1 eV on V) on a slab, with HSE06 for the band edges that are marked so", "program": "dft", "known_error": "Magnets with a gap are untested, and on ten faces of other crystals ionisation energies were on average 0.8 eV too low in r²SCAN and 0.4 eV off in HSE06, and up to 1.7 and 1.1 too low. No slab in those tests had a U."}, "notes": ["The slab was started in the crystal's magnetic order, and no other was tried at the face.", "The band edges are the crystal's own, and leave out the face's states in the gap.", "The moments are sizes, for each element's outermost atoms, however deep those lie. Each is within a sphere whose radius is about 0.4 of its atom's shortest bond, so a change in that bond at the face changes the value by that alone.", "The cut breaks 5.3 Ti–O (1.93 Å) and 5.3 V–O (1.96 Å) bonds per nm², for the two new faces together.", "The slab is bare and stoichiometric. A learned potential (PET-OMat) chose its cut and starting positions, from which r²SCAN+U relaxed it, with its middle held. A reconstruction may have been missed.", "The remaining notes are on the crystal's structure and ground state.", "r²SCAN+U can choose the wrong magnetic order, or give one to a crystal that really has none.", "A U can give moments to a compound with one d electron that really has none, as it does the metal SrVO₃, and VO₂, whose ions really pair."], "caution": "Some of these results are doubtful; see the notes after them.", "values": {"surface_energy_J_per_m2": 0.95, "ionisation_energy_eV": 5.84, "electron_affinity_eV": 4.6, "ionisation_energy_hse06_eV": 6.92, "electron_affinity_hse06_eV": 4.22, "gap_at_face_eV": 0.99, "filled_surface_states_above_valence_top_eV": 0.13, "empty_surface_states_below_conduction_bottom_eV": 0.11, "tensile_surface_stress_averaged_over_directions_N_per_m": 2.4, "outer_atoms_move_out_from_slab_middle_A": {"Ti": -0.1, "V": -0.09, "O": {"least": -0.03, "greatest": 0.24}}, "moment_within_spheres_of_topmost_atoms_μB": {"V": 0.75}, "their_moment_within_spheres_in_the_crystal_μB": {"V": 0.72}}, "structure": {"cell": {"a": 12.203, "b": 3.741, "c": 6.45, "beta": 106.91}, "sites": [["Ti", "4i", 0.1006, 0, 0.197], ["V", "4i", 0.1982, 0, 0.7809], ["O", "4i", 0.0576, 0, 0.8724], ["O", "4i", 0.1337, 0, 0.5147], ["O", "4i", 0.2614, 0, 0.1454], ["O", "4i", 0.3593, 0, 0.7856]], "relaxed_in": "r²SCAN+U (U = 1.4 eV on Ti and 1 eV on V)", "starting_structure": "a calculated one from the Alexandria database", "slab": {"atoms": 108, "thickness_A": 16.8, "surface_cell": {"a": 6.45, "b": 12.03, "gamma": 104.0}}}, "ground_state": {"method": "r²SCAN+U", "program": "dft", "energy_above_hull_meV_per_atom": 5, "magnetic_order": "ferromagnetic", "kind_of_order_is_decided_in_this_method": false}, "notes_on_the_results": {"notes": ["In HSE06 the crystal and the slab may have their open shells in different states, so its band edges are less sure.", "In the slab's middle, the orbitals that have a U started from the crystal's own filling. Near its faces they went on from a thinner slab's, which had started from that too. The free atoms were slightly shaken. Some or all of the outer V ions ended in another filling than the crystal's. The outer ions' other fillings weren't searched, and one may lie lower.", "The remaining notes are on the crystal's structure and ground state.", "The magnetic order is undecided, since the lowest states are too close to rank with confidence."]}, "run_times": {"this_property": ["The learned potential PET-OMat, first guess at the structure, which DFT may not use (12 atoms): 9 s on 4 vCPUs (Intel Xeon).", "The learned potential PET-OMat, screening and relaxations of candidate slabs, 3 runs (at most 96 atoms): from 53 s (1 face) to 5.2 min (14 faces) on 16 vCPUs (AMD EPYC), summing to 7.0 min.", "r²SCAN+U relaxation in a fixed cell, 13 runs (spin-polarised): from 19 s (12 atoms, 104 k-points, 6 steps) to 7.0 min (72 atoms, 6 k-points, cell with vacuum, 9 steps) on 16 vCPUs (AMD EPYC), summing to 27 min.", "r²SCAN+U single point, 2 runs (12 atoms, spin-polarised): 19 s (144 k-points) and 19 s (112 k-points) on 4 vCPUs (AMD EPYC).", "r²SCAN+U single point, 16 runs (spin-polarised): from 11 s (12 atoms, 104 k-points) to 4.0 min (108 atoms, 15 k-points, cell with vacuum) on 16 vCPUs (AMD EPYC), summing to 15 min.", "r²SCAN+U single point with band energies, 4 runs (spin-polarised, cell with vacuum): from 1.9 min (36 atoms, 40 k-points, bands at 35 k-points) to 7.7 min (108 atoms, 15 k-points, bands at 17 k-points) on 16 vCPUs (AMD EPYC), summing to 14 min.", "r²SCAN+U single point with band energies (12 atoms, 72 k-points, bands at 1 k-point, spin-polarised): 11 s on 4 vCPUs (AMD EPYC).", "HSE06 single point with band energies (12 atoms, 72 k-points, bands at 5 k-points, spin-polarised): 38 s on 16 vCPUs (AMD EPYC).", "HSE06 single point, 3 runs (spin-polarised, cell with vacuum): from 15 min (36 atoms, 4 k-points) to 24 min (24 atoms, 15 k-points) on 16 vCPUs (AMD EPYC), summing to 62 min.", "HSE06 single point (72 atoms, 6 k-points, spin-polarised, cell with vacuum): 1.8 h on 32 vCPUs (AMD EPYC).", "Together these used 91 vCPU-hours.", "These runs were for 4 cuts of its faces together."]}}